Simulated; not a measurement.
{"material": "Mg₀.₃₇₅Cd₀.₀₆₂₅Zn₀.₅₆₂₅O/ZnO on ZnO(0001)", "family": "junctions of wurtzite nitrides and oxides", "design": {"substrate": "ZnO", "face": "0001", "first": "Mg0.375Cd0.0625Zn0.5625O", "second": "ZnO"}, "junction": "Mg₀.₃₇₅Cd₀.₀₆₂₅Zn₀.₅₆₂₅O/ZnO on ZnO(0001)", "substrate": "ZnO", "face": "0001", "method": "VASP. Each layer is strained to the substrate's lattice and relaxed in r²SCAN+rVV10. Its band edges are HSE06's, plus the shift that spin–orbit coupling gives the valence edge in r²SCAN. A superlattice of the two, relaxed in r²SCAN, lines them up. An alloy's conduction edge is the centre of its lowest unfolded valley.", "check_against_measurements": {"summary": "Against ten measured wurtzite junctions, all with GaN or ZnO as one side, changes in the barrier for holes were worse than predicting none. That comes from ScAlN on GaN, which missed a second-hand value (Jin et al., 2020, as quoted by Lonergan et al., 2026) by 0.79 eV. Our DFT code gives the same barrier within 0.01, and the cause is unchecked. Scandium was left out of these rules after that was seen. The other nine missed by 0.07 on average, where their measured barriers average only 0.11 and none is over 0.25, so they miss the bar too. Of four barriers for electrons, two came out at about half the measured value, and one at over twice it. Larger barriers are unchecked, and the gaps weren't scored.", "properties": {"barrier for electrons": {"bar": "missed, with only four measured junctions against the six needed, which were 0.18 eV off on barriers that average 0.33", "least_change_taken_as_resolved": "0.35 eV"}, "barrier for holes": {"bar": "missed, with an error in a change of 0.25 eV, or 0.09 without one junction with scandium, where predicting no change has 0.17 and the bar is half of that", "least_change_taken_as_resolved": "0.35 eV"}}, "failed": {"barrier for holes, counting one junction with scandium, which was then left out of the family": "an error in a change of 0.25 eV, against a bar of 0.09 and 0.17 for predicting no change"}}, "limits": "The atoms are at rest and the interfaces abrupt. Each layer is taken as coherent and uniform, whether or not it could be grown so. This method's gaps are mostly too small, by up to about 0.3 eV in cubic III–V compounds, 0.5 in cubic II–VI ones and 0.9 in ZnO, so it can close a narrow gap that is really open. On this polar face the layers' polarisation gives them fields. The barriers are the steps at the interfaces, without those. An alloy's small cell can split its top valence bands without any strain, which lifts its valence edge. The small cell also mixes the valleys, so the conduction edge can lie 0.3 eV above the cell's lowest level, and is then uncertain by about 0.1. The line-up is the mean over two cuts of the alloy's cell, of which the first is shown.", "definition": "A barrier is the step in energy that a carrier meets in passing from the first layer into the second, as the mean of the superlattice's two interfaces. For electrons it is the second layer's conduction edge less the first's, and for holes the first layer's valence edge less the second's.", "barriers_eV": {"HSE06": {"electrons": -0.306, "holes": -0.309}, "HSE06 with spin–orbit coupling": {"electrons": -0.306, "holes": -0.322}}, "alignment_as_calculated": "of type I, with both carriers in the second layer, though its smaller barrier is near enough to zero for the method's error to change the type", "fields_along_0001_in_the_superlattices_layers_MV_per_cm": [-0.2, 0.1], "first_layer": {"material": "Mg0.375Cd0.0625Zn0.5625O", "cell": "one special quasirandom structure of 32 atoms", "unstrained_a_by_Vegards_law_A": 3.253, "mean_strain_in_plane_percent": -0.77, "strain_along_growth_axis_percent": 0.22, "mean_tensile_stress_in_plane_GPa": -2.4, "mean_bond_lengths_A": {"Cd–O": 2.152, "Mg–O": 1.956, "Zn–O": 1.972}, "band_gap_eV": {"HSE06": 3.106, "HSE06 with spin–orbit coupling": 3.101}, "HSE06_valleys_above_conduction_edge_eV": {"Γ": [0.0], "U": [4.45, 4.4, 4.45], "M": [5.05, 4.99, 5.05], "K": [5.8]}, "r2SCAN_splitting_of_top_two_valence_bands_by_strain_and_the_cells_low_symmetry_eV": 0.077, "structure_before_relaxing": {"cell_A": [[6.456, 0.0, 0.0], [-3.228, 5.591, 0.0], [0.0, 0.0, 10.543]], "symbols": ["Zn", "O", "Mg", "O", "Mg", "O", "Zn", "O", "Mg", "O", "Zn", "O", "Zn", "O", "Zn", "O", "Zn", "O", "Mg", "O", "Mg", "O", "Zn", "O", "Mg", "O", "Zn", "O", "Cd", "O", "Zn", "O"], "positions_A": [[0.0, 1.864, 1.318], [0.0, 1.864, 3.295], [1.614, 0.932, 3.954], [1.614, 0.932, 0.659], [0.0, 1.864, 6.589], [0.0, 1.864, 8.566], [1.614, 0.932, 9.225], [1.614, 0.932, 5.93], [-1.614, 4.659, 1.318], [-1.614, 4.659, 3.295], [0.0, 3.727, 3.954], [0.0, 3.727, 0.659], [-1.614, 4.659, 6.589], [-1.614, 4.659, 8.566], [0.0, 3.727, 9.225], [0.0, 3.727, 5.93], [3.228, 1.864, 1.318], [3.228, 1.864, 3.295], [4.842, 0.932, 3.954], [4.842, 0.932, 0.659], [3.228, 1.864, 6.589], [3.228, 1.864, 8.566], [4.842, 0.932, 9.225], [4.842, 0.932, 5.93], [1.614, 4.659, 1.318], [1.614, 4.659, 3.295], [3.228, 3.727, 3.954], [3.228, 3.727, 0.659], [1.614, 4.659, 6.589], [1.614, 4.659, 8.566], [3.228, 3.727, 9.225], [3.228, 3.727, 5.93]]}, "structure_after_relaxing": {"cell_A": [[6.456, 0.0, 0.0], [-3.228, 5.591, 0.0], [0.0, 0.0, 10.517]], "symbols": ["Zn", "O", "Mg", "O", "Mg", "O", "Zn", "O", "Mg", "O", "Zn", "O", "Zn", "O", "Zn", "O", "Zn", "O", "Mg", "O", "Mg", "O", "Zn", "O", "Mg", "O", "Zn", "O", "Cd", "O", "Zn", "O"], "positions_A": [[0.019, 1.861, 1.329], [0.016, 1.846, 3.296], [1.614, 0.932, 3.946], [1.614, 0.914, 0.645], [-0.01, 1.863, 6.536], [-0.008, 1.861, 8.518], [1.614, 0.944, 9.185], [1.614, 0.957, 5.921], [-1.614, 4.653, 1.304], [-1.614, 4.692, 3.258], [-0.007, 3.73, 3.879], [-0.018, 3.716, 0.702], [-1.614, 4.681, 6.539], [-1.614, 4.658, 8.541], [-0.043, 3.691, 9.253], [-0.102, 3.667, 5.845], [3.209, 1.862, 1.329], [3.212, 1.846, 3.296], [4.842, 0.941, 3.883], [4.842, 0.935, 0.723], [3.237, 1.863, 6.536], [3.236, 1.861, 8.518], [4.842, 0.987, 9.275], [4.842, 1.055, 5.83], [1.614, 4.635, 1.258], [1.614, 4.67, 3.246], [3.235, 3.73, 3.879], [3.247, 3.716, 0.702], [1.614, 4.674, 6.656], [1.614, 4.66, 8.831], [3.27, 3.691, 9.253], [3.329, 3.667, 5.845]]}}, "second_layer": {"material": "ZnO", "cell": "four atoms", "unstrained_a_by_Vegards_law_A": 3.228, "mean_strain_in_plane_percent": 0.0, "strain_along_growth_axis_percent": -0.02, "mean_tensile_stress_in_plane_GPa": -0.1, "mean_bond_lengths_A": {"Zn–O": 1.97}, "band_gap_eV": {"HSE06": 2.491, "HSE06 with spin–orbit coupling": 2.472}, "HSE06_valleys_above_conduction_edge_eV": {"Γ": [-0.0], "U": [4.82, 4.82, 4.82], "M": [5.35, 5.35, 5.35], "K": [6.86]}, "r2SCAN_splitting_of_top_two_valence_bands_eV": 0.036, "structure_before_relaxing": {"cell_A": [[3.228, 0.0, 0.0], [-1.614, 2.796, 0.0], [0.0, 0.0, 5.214]], "symbols": ["Zn", "O", "Zn", "O"], "positions_A": [[0.0, 1.864, 1.304], [0.0, 1.864, 3.259], [1.614, 0.932, 3.91], [1.614, 0.932, 0.652]]}, "structure_after_relaxing": {"cell_A": [[3.228, 0.0, 0.0], [-1.614, 2.796, 0.0], [0.0, 0.0, 5.213]], "symbols": ["Zn", "O", "Zn", "O"], "positions_A": [[0.0, 1.864, 1.293], [-0.0, 1.864, 3.268], [1.614, 0.932, 3.899], [1.614, 0.932, 0.662]]}}, "superlattice_before_relaxing": {"cell_A": [[6.456, 0.0, 0.0], [-3.228, 5.591, 0.0], [0.0, 0.0, 31.415]], "symbols": ["Zn", "O", "Mg", "O", "Mg", "O", "Zn", "O", "Mg", "O", "Zn", "O", "Zn", "O", "Zn", "O", "Zn", "O", "Mg", "O", "Mg", "O", "Zn", "O", "Mg", "O", "Zn", "O", "Cd", "O", "Zn", "O", "Zn", "O", "Mg", "O", "Mg", "O", "Zn", "O", "Zn", "O", "Mg", "O", "Mg", "O", "Zn", "O", "Zn", "O", "Zn", "O", "Zn", "O", "Zn", "O", "Zn", "O", "Zn", "O", "Zn", "O", "Zn", "O", "Zn", "O", "Zn", "O", "Zn", "O", "Zn", "O", "Zn", "O", "Zn", "O", "Zn", "O", "Zn", "O", "Zn", "O", "Zn", "O", "Zn", "O", "Zn", "O", "Zn", "O", "Zn", "O", "Zn", "O", "Zn", "O"], "positions_A": [[0.019, 1.861, 1.329], [0.016, 1.846, 3.296], [1.614, 0.932, 3.946], [1.614, 0.914, 0.645], [-0.01, 1.863, 6.536], [-0.008, 1.861, 8.518], [1.614, 0.944, 9.185], [1.614, 0.957, 5.921], [-1.614, 4.653, 1.304], [-1.614, 4.692, 3.258], [-0.007, 3.73, 3.879], [-0.018, 3.716, 0.702], [-1.614, 4.681, 6.539], [-1.614, 4.658, 8.541], [-0.043, 3.691, 9.253], [-0.102, 3.667, 5.845], [3.209, 1.862, 1.329], [3.212, 1.846, 3.296], [4.842, 0.941, 3.883], [4.842, 0.935, 0.723], [3.237, 1.863, 6.536], [3.236, 1.861, 8.518], [4.842, 0.987, 9.275], [4.842, 1.055, 5.83], [1.614, 4.635, 1.258], [1.614, 4.67, 3.246], [3.235, 3.73, 3.879], [3.247, 3.716, 0.702], [1.614, 4.674, 6.656], [1.614, 4.66, 8.831], [3.27, 3.691, 9.253], [3.329, 3.667, 5.845], [0.019, 1.861, 11.846], [0.016, 1.846, 13.814], [1.614, 0.932, 14.463], [1.614, 0.914, 11.162], [-1.614, 4.653, 11.821], [-1.614, 4.692, 13.775], [-0.007, 3.73, 14.396], [-0.018, 3.716, 11.219], [3.209, 1.862, 11.846], [3.212, 1.846, 13.813], [4.842, 0.941, 14.4], [4.842, 0.935, 11.24], [1.614, 4.635, 11.775], [1.614, 4.67, 13.763], [3.235, 3.73, 14.396], [3.247, 3.716, 11.219], [0.0, 1.864, 17.069], [-0.0, 1.864, 19.044], [1.614, 0.932, 19.675], [1.614, 0.932, 16.438], [0.0, 1.864, 22.282], [-0.0, 1.864, 24.257], [1.614, 0.932, 24.888], [1.614, 0.932, 21.651], [0.0, 1.864, 27.495], [-0.0, 1.864, 29.47], [1.614, 0.932, 30.101], [1.614, 0.932, 26.864], [-1.614, 4.659, 17.069], [-1.614, 4.659, 19.044], [-0.0, 3.727, 19.675], [0.0, 3.727, 16.438], [-1.614, 4.659, 22.282], [-1.614, 4.659, 24.257], [-0.0, 3.727, 24.888], [0.0, 3.727, 21.651], [-1.614, 4.659, 27.495], [-1.614, 4.659, 29.47], [-0.0, 3.727, 30.101], [0.0, 3.727, 26.864], [3.228, 1.864, 17.069], [3.228, 1.864, 19.044], [4.842, 0.932, 19.675], [4.842, 0.932, 16.438], [3.228, 1.864, 22.282], [3.228, 1.864, 24.257], [4.842, 0.932, 24.888], [4.842, 0.932, 21.651], [3.228, 1.864, 27.495], [3.228, 1.864, 29.47], [4.842, 0.932, 30.101], [4.842, 0.932, 26.864], [1.614, 4.659, 17.069], [1.614, 4.659, 19.044], [3.228, 3.727, 19.675], [3.228, 3.727, 16.438], [1.614, 4.659, 22.282], [1.614, 4.659, 24.257], [3.228, 3.727, 24.888], [3.228, 3.727, 21.651], [1.614, 4.659, 27.495], [1.614, 4.659, 29.47], [3.228, 3.727, 30.101], [3.228, 3.727, 26.864]]}, "superlattice_after_relaxing": {"cell_A": [[6.456, 0.0, 0.0], [-3.228, 5.591, 0.0], [0.0, 0.0, 31.415]], "symbols": ["Zn", "O", "Mg", "O", "Mg", "O", "Zn", "O", "Mg", "O", "Zn", "O", "Zn", "O", "Zn", "O", "Zn", "O", "Mg", "O", "Mg", "O", "Zn", "O", "Mg", "O", "Zn", "O", "Cd", "O", "Zn", "O", "Zn", "O", "Mg", "O", "Mg", "O", "Zn", "O", "Zn", "O", "Mg", "O", "Mg", "O", "Zn", "O", "Zn", "O", "Zn", "O", "Zn", "O", "Zn", "O", "Zn", "O", "Zn", "O", "Zn", "O", "Zn", "O", "Zn", "O", "Zn", "O", "Zn", "O", "Zn", "O", "Zn", "O", "Zn", "O", "Zn", "O", "Zn", "O", "Zn", "O", "Zn", "O", "Zn", "O", "Zn", "O", "Zn", "O", "Zn", "O", "Zn", "O", "Zn", "O"], "positions_A": [[0.006, 1.847, 1.306], [0.01, 1.841, 3.284], [1.613, 0.928, 3.92], [1.614, 0.892, 0.677], [-0.01, 1.864, 6.54], [-0.005, 1.876, 8.521], [1.613, 0.96, 9.201], [1.613, 0.966, 5.905], [-1.614, 4.624, 1.285], [-1.615, 4.682, 3.244], [-0.016, 3.72, 3.886], [0.003, 3.713, 0.687], [-1.615, 4.692, 6.539], [-1.615, 4.677, 8.545], [-0.042, 3.709, 9.252], [-0.108, 3.665, 5.853], [3.221, 1.847, 1.306], [3.217, 1.841, 3.284], [4.841, 0.946, 3.889], [4.842, 0.889, 0.699], [3.236, 1.864, 6.54], [3.231, 1.877, 8.521], [4.841, 1.002, 9.266], [4.841, 1.065, 5.836], [1.614, 4.618, 1.311], [1.614, 4.669, 3.281], [3.243, 3.719, 3.887], [3.225, 3.713, 0.687], [1.613, 4.676, 6.643], [1.613, 4.676, 8.823], [3.268, 3.71, 9.252], [3.334, 3.665, 5.853], [0.011, 1.89, 11.851], [0.006, 1.88, 13.826], [1.614, 0.968, 14.451], [1.613, 0.935, 11.183], [-1.615, 4.672, 11.836], [-1.614, 4.713, 13.794], [0.006, 3.763, 14.416], [-0.02, 3.745, 11.223], [3.216, 1.89, 11.851], [3.222, 1.88, 13.826], [4.842, 0.962, 14.418], [4.841, 0.958, 11.236], [1.613, 4.663, 11.775], [1.614, 4.705, 13.754], [3.221, 3.763, 14.416], [3.246, 3.746, 11.223], [-0.005, 1.887, 17.048], [-0.001, 1.877, 19.025], [1.615, 0.945, 19.661], [1.614, 0.959, 16.409], [0.002, 1.854, 22.278], [0.001, 1.843, 24.258], [1.615, 0.909, 24.895], [1.615, 0.923, 21.64], [-0.001, 1.834, 27.506], [-0.003, 1.831, 29.483], [1.614, 0.906, 30.118], [1.615, 0.902, 26.873], [-1.614, 4.686, 17.047], [-1.613, 4.672, 19.025], [0.001, 3.74, 19.664], [0.001, 3.754, 16.403], [-1.612, 4.649, 22.277], [-1.613, 4.638, 24.256], [0.001, 3.706, 24.896], [0.002, 3.718, 21.642], [-1.614, 4.63, 27.516], [-1.614, 4.626, 29.494], [0.002, 3.689, 30.125], [0.001, 3.7, 26.875], [3.233, 1.887, 17.048], [3.23, 1.877, 19.025], [4.843, 0.944, 19.667], [4.842, 0.955, 16.384], [3.229, 1.854, 22.278], [3.229, 1.843, 24.258], [4.843, 0.909, 24.893], [4.844, 0.923, 21.644], [3.23, 1.834, 27.506], [3.231, 1.831, 29.483], [4.842, 0.904, 30.135], [4.843, 0.901, 26.87], [1.614, 4.69, 17.047], [1.615, 4.673, 19.025], [3.229, 3.74, 19.664], [3.227, 3.754, 16.403], [1.616, 4.648, 22.278], [1.615, 4.637, 24.257], [3.229, 3.706, 24.896], [3.229, 3.718, 21.642], [1.614, 4.631, 27.516], [1.614, 4.63, 29.494], [3.226, 3.689, 30.125], [3.228, 3.7, 26.875]]}, "run_times": ["r²SCAN+rVV10 relaxation of a strained layer in VASP, 2 runs (4 to 32 atoms): 170 to 2,629 s each on 16 vCPUs (AMD EPYC, Intel Xeon).", "r²SCAN and HSE06 levels of a strained layer in VASP, 2 runs (4 to 32 atoms): 267 to 2,594 s each on 16 vCPUs (AMD EPYC, Intel Xeon).", "r²SCAN levels of a strained layer, without and with spin–orbit coupling, in VASP, 2 runs (4 to 32 atoms): 101 to 794 s each on 16 vCPUs (AMD EPYC, Intel Xeon).", "r²SCAN relaxation of the superlattice in VASP, 2 runs (96 atoms): 2,091 to 2,698 s each on 60 vCPUs (AMD EPYC)."]}